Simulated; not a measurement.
{"formula": "C12H24N3O12Tb", "space_group": "R3", "property": "refractive index and optical absorption", "method": {"name": "r²SCAN+rVV10 by independent particles, moved to HSE06's gap, without excitons, local fields, phonons or spin–orbit coupling", "program": "our DFT code", "known_error": "In our tests on three crystals of molecules or rare-gas atoms the refractive index was 6 to 9% too high, partly because their relaxed cells are denser than the measured ones."}, "notes": ["The 4f electrons of Tb are held in the core, so every transition from or to them is missing, and the real crystal can absorb light below these onsets.", "The onsets rest on HSE06's gap, which is too narrow in such crystals, and leave out excitons, which lower a real edge and so take back much of that error, or reverse it. In our two tests, that gap lay 0.3 and 0.4 eV above the measured edge of absorption.", "Coordinates of k are in the reciprocal axes of the conventional cell.", "The remaining notes are on the crystal's structure and ground state.", "Tb is calculated as trivalent, with its 4f electrons held in the core, so their moment and levels are left out. Its PAW file is pslibrary's, regenerated with an added f projector that was set by agreement with VASP.", "Tb's filled 4f level can really lie above the anions' bands, and narrow the gap greatly.", "The gap in r²SCAN+rVV10 is usually too narrow, unless a real 4f level lies inside it."], "structure": {"cell": {"a": 15.96, "c": 5.913}, "sites": [["N", "9b", 0.0786, 0.5957, 0.0062], ["H", "9b", 0.0099, 0.1108, 0.3068], ["H", "9b", 0.0283, 0.3961, 0.1751], ["H", "9b", 0.0281, 0.4852, 0.3529], ["H", "9b", 0.0192, 0.7321, 0.0459], ["H", "9b", 0.0439, 0.8273, 0.4849], ["H", "9b", 0.1425, 0.415, 0.5604], ["H", "9b", 0.1521, 0.7302, 0.857], ["H", "9b", 0.1853, 0.0582, 0.4772], ["Tb", "3a", 0, 0, 0.7289], ["C", "9b", 0.0134, 0.5011, 0.9933], ["C", "9b", 0.0121, 0.7873, 0.1388], ["C", "9b", 0.0324, 0.8687, 0.9761], ["C", "9b", 0.1124, 0.3375, 0.5353], ["O", "9b", 0.0434, 0.122, 0.0363], ["O", "9b", 0.1144, 0.0189, 0.4597], ["O", "9b", 0.1542, 0.1498, 0.7814], ["O", "9b", 0.1594, 0.3613, 0.1441]], "relaxed_in": "r²SCAN+rVV10", "starting_structure": "a measured one from the Crystallography Open Database"}, "values": {"refractive_index_at_long_wavelengths": 1.62, "electronic_permittivity": 2.61, "refractive_index_at_589_nm": 1.63, "refractive_index_at_589_nm_by_polarisation": {"across c": 1.62, "along c": 1.66}, "birefringence_at_long_wavelengths": 0.041, "birefringence_at_589_nm": 0.041, "abbe_number": 57, "onset_of_direct_absorption_at_1_per_μm_eV": 6.71, "onset_above_band_gap_eV": 0.08, "onset_of_direct_absorption_at_10_per_μm_eV": 6.76, "direct_absorption_at_589_nm_per_μm": 0, "efficiency_of_an_ideal_solar_cell_0.5_μm_thick_by_direct_absorption_percent": 0.0}, "ground_state": {"method": "r²SCAN+rVV10", "program": "our DFT code", "energy_above_hull_meV_per_atom": 89, "magnetic_order_without_4f_moments": "none"}, "notes_on_the_results": {"notes": ["Every transition is moved up by 1.21 eV, which makes the least direct gap 6.71 eV, as in HSE06. The band gap in HSE06 is 6.64 eV, and without phonons nothing is absorbed between the two.", "The transition across r²SCAN+rVV10's least direct gap, at the zone-boundary point k = (0.5, 0, 0.5), is weak: its Kane energy 2|p|²/m is 0.03 eV, as a mean over polarisations (0.04 across c and 0.00 along c). The first transition at that point whose mean Kane energy is 1 eV or more lies 1.61 eV higher. But absorption is strong just above that gap, so the transition across the least direct gap doesn't describe the edge.", "The polarisations' onsets lie close together: their spread, from where one reaches 1 per μm to where all do, is 0.04 eV.", "Up to 14 eV, the mean ε₂, smoothed by 0.1 eV, has peaks of 2.5 at 7.2 eV, 2.0 at 8.0 eV, 2.7 at 9.8 eV and 3.0 at 13.8 eV.", "The remaining notes are on the crystal's structure and ground state.", "Its volume ends 8% smaller than in the measured structure from which it began. The calculation leaves out thermal and zero-point expansion."]}, "run_times": {"this_property": ["Our DFT code, HSE06 single point with band energies (52 atoms, 16 k-points, bands at 2 k-points): 97 s on 16 vCPUs (AMD EPYC).", "Our DFT code, r²SCAN+rVV10 single point with independent-particle optics (52 atoms, 54 k-points, 204 bands, k·p interpolation between the k-points): 34 s on 16 vCPUs (AMD EPYC).", "Our DFT code, r²SCAN+rVV10 single point with independent-particle optics (52 atoms, 54 k-points, 1 k-point for the optics, 85 empty bands): 38 s on 16 vCPUs (AMD EPYC).", "Together these used 45 vCPU-minutes."]}}